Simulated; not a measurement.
{"formula": "BaCaAu2Sn2", "space_group": "P-3m1", "property": "optical response and colour of a metal", "method": {"name": "r²SCAN", "program": "dft", "known_error": "In our tests on 21 metals, its reflectance near 633 nm missed the measured one by 4 percentage points in the median, but by 19 to 28 in copper, TiN and AuAl₂, and in an earlier test by 38 in VN."}, "notes": ["The spectrum is that of independent particles, without local fields or spin–orbit coupling. The free electrons' damping isn't calculated, but taken as 0.1 eV. The transitions between bands are smeared by 0.1 eV, and their lifetimes, which would smooth peaks and dips, are left out.", "A reflectance is a flat surface's at normal incidence, and the colour is that of its mirror reflection in daylight. They and ε are means over polarisations. The film is free-standing and has that mean ε, and the sunlight is AM1.5G. The sphere is far smaller than the wavelength, and a value for a range is a mean over photon energy.", "r²SCAN puts the filled d bands of Au too high, so any transitions from them begin too low, in a true metal by some tenths of an eV.", "The lowest plasmon is taken as the first energy at which ε₁ rises through zero with an ε₂ under 2, or under 5 if that zero is sharp. The strongest peak of energy loss can lie far higher. Over 8 eV ε₁ often grazes zero, so the plasmon can be many eV wide, and another zero could have counted. Its energy hasn't been tested against measurement."], "values": {"unscreened_plasma_energy_of_free_electrons_eV": 3.52, "least_unscreened_plasma_energy_over_polarisations_eV": 2.96, "polarisation_of_plasmon_and_onset": "across c", "lowest_plasmon_eV": 10.95, "interband_onset_eV": null, "reflectance_percent": {"450 nm": 47, "550 nm": 51, "633 nm": 47, "650 nm": 45}, "permittivity_at_633_nm": {"ε1": 7.6, "ε2": 18}, "interband_ε2": {"0.5 eV": 14, "0.75 eV": 15, "1 eV": 20, "1.25 eV": 20, "1.5 eV": 12, "2 eV": 18, "3 eV": 11, "5 eV": 5.8}, "colour_CIELAB": {"L*": 77, "a*": -6, "b*": 3, "C*": 6}, "sunlight_absorbed_by_an_opaque_piece_percent": 51, "daylight_through_a_10_nm_film_percent": 24, "width_of_hyperbolic_range_eV": 0.0, "absorption_of_a_small_sphere_in_water_um2_per_um3": {"400 to 700 nm": 17, "700 to 1350 nm": 6.8}, "mean_interband_ε2_from_800_to_2500_nm": 17}, "structure": {"cell": {"a": 4.835, "c": 8.053}, "sites": [["Ba", "1a", 0, 0, 0], ["Ca", "1b", 0, 0, 0.5], ["Au", "2d", "1/3", "2/3", 0.3151], ["Sn", "2d", "1/3", "2/3", 0.7041]], "relaxed_in": "r²SCAN", "starting_structure": "a calculated one from the Alexandria database"}, "ground_state": {"method": "r²SCAN", "program": "dft", "energy_above_hull_meV_per_atom": 8, "magnetic_order": "none"}, "notes_on_the_results": {"notes": ["The free electrons' plasma energy is 3.52 eV (3.8 across c and 3.0 along c). The plasmon is given for light polarised across c, where the crystal conducts best. That polarisation's ε₁ first rises through zero at 0.77 eV, but with an ε₂ of 21 that is too damped to count as a plasmon. The lowest zero that is sharp, or has little loss, is the plasmon at 10.95 eV.", "Up to 8 eV, the mean ε₂ of the transitions between bands has local peaks of 20 at 1.0 eV and 19 at 2.2 eV. For light polarised across c, the ε₂ of the transitions between bands is already over 1 at 0.3 eV, the lowest energy that is looked at, so no onset is given. A clear window, in which it stays under 1 just above the plasmon, is looked for only where the plasmon lies under 5 eV.", "At 633 nm, depending on the polarisation, it reflects 50% across c and 41% along c, a contrast of 10 points by the unrounded values.", "Between 0.5 and 5 eV, a small sphere of it in water absorbs with its most prominent peak at 1.52 eV, where its cross-section for each volume is 11 μm² per μm³ and ε is 0.76 + 11i for the polarisation that absorbs most. By 5 eV that cross-section has risen further, to 72. The sphere's plasmon needs ε₁ near −3.5 and a small ε₂.", "From 4.73 eV to 5.64 eV, ε₁ is negative for one polarisation and positive for another, and that is the widest of several such stretches. But to count as hyperbolic it has to be larger in size than ε₂ in both, and no such range is 0.05 eV wide. Within that stretch it comes nearest at 5.08 eV, where ε is −2.8 + 6.1i across c and 1.4 + 4.6i along c."]}, "run_times": {"this_property": ["r²SCAN single point with independent-particle optics (6 atoms, 450 k-points, 100 bands, k·p interpolation between the k-points): 61 s on 4 vCPUs (AMD EPYC)."]}}